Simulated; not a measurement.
{"formula": "Ba2CaNi3F12", "space_group": "R-3m", "property": "refractive index and optical absorption", "method": {"name": "r²SCAN+U by independent particles, moved to HSE06's gap, without excitons, local fields, phonons or spin–orbit coupling", "program": "dft", "known_error": "We have no test on magnets, and in our tests on 54 other crystals with direct gaps over 1.2 eV, it missed the refractive index measured below the gap by 3% on average."}, "notes": ["In a magnet one shift for all transitions is crude, and those within an ion's own shell, which colour many such crystals, are missing.", "The onsets share the error of HSE06's gap. In our tests on 44 magnetic insulators of 3d metals, HSE06 missed the measured gap, mostly an edge of absorption, by 0.7 eV on average, and was usually too wide.", "The remaining notes are on the crystal's structure and ground state.", "In our tests on five chlorides and bromides, the gap in r²SCAN with a U was up to 1.5 eV too narrow. We have tested no fluoride, whose gap may be several eV too narrow.", "r²SCAN+U can choose the wrong magnetic order, or give one to a crystal that really has none."], "caution": "The crystal's structure or ground state is in some doubt; see the notes after the results.", "structure": {"cell": {"a": 7.212, "c": 16.777}, "sites": [["Ba", "6c", 0, 0, 0.3883], ["Ca", "3a", 0, 0, 0], ["Ni", "9d", 0.5, 0, 0.5], ["F", "18h", 0.1375, 0.8625, 0.1411], ["F", "18h", 0.1486, 0.8514, 0.7141]], "relaxed_in": "r²SCAN+U (U = 2.4 eV on Ni)", "starting_structure": "a calculated one from the Alexandria database"}, "values": {"refractive_index_at_long_wavelengths": 1.54, "electronic_permittivity": 2.37, "refractive_index_at_589_nm": 1.55, "refractive_index_at_589_nm_by_polarisation": {"across c": 1.55, "along c": 1.56}, "birefringence_at_long_wavelengths": 0.01, "birefringence_at_589_nm": 0.01, "abbe_number": 76, "onset_of_direct_absorption_at_1_per_μm_eV": 6.46, "onset_above_band_gap_eV": 0.25, "onset_of_direct_absorption_at_10_per_μm_eV": 8.33, "direct_absorption_at_589_nm_per_μm": 0, "efficiency_of_an_ideal_solar_cell_0.5_μm_thick_by_direct_absorption_percent": 0.0}, "ground_state": {"method": "r²SCAN+U", "program": "dft", "energy_above_hull_meV_per_atom": 92, "magnetic_order": "ferrimagnetic", "kind_of_order_is_decided_in_this_method": false}, "notes_on_the_results": {"notes": ["Every transition is moved up by 1.14 eV, which makes the least direct gap 6.23 eV, as in HSE06. The band gap in HSE06 is 6.21 eV, and without a phonon or the flip of a spin nothing is absorbed between the two.", "The transition across r²SCAN+U's least direct gap, at Γ, is forbidden or nearly so: its Kane energy 2|p|²/m is under 0.01 eV. The first transition at that point whose mean Kane energy is 1 eV or more lies 2.30 eV higher.", "Some polarisation reaches 1 per μm at 6.44 eV, and at 6.66 eV all of them do, a spread of 0.22 eV. By axis, it is first reached at 6.44 eV across c and 6.66 eV along c.", "Up to 13 eV, the mean ε₂, smoothed by 0.1 eV, has peaks of 0.29 at 7.0 eV and 2.2 at 11.7 eV.", "The remaining notes are on the crystal's structure and ground state.", "The magnetic order is undecided, since the lowest states are too close to rank with confidence."]}, "run_times": {"this_property": ["HSE06 single point with band energies (18 atoms, 3×3×3 k-mesh, bands at 5 k-points, spin-polarised): 54 s on 16 vCPUs (AMD EPYC).", "r²SCAN+U single point with independent-particle optics (18 atoms, 196 k-points, 98-point k-mesh for the optics, 170 bands, k·p interpolation between the k-points, spin-polarised): 70 s on 16 vCPUs (AMD EPYC).", "r²SCAN+U single point with independent-particle optics (18 atoms, 196 k-points, 1 k-point for the optics, 65 empty bands, spin-polarised): 60 s on 16 vCPUs (AMD EPYC).", "Together these used 49 vCPU-minutes."]}}